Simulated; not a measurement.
{"formula": "Zn2GeSiN4", "space_group": "I-4", "property": "point defect", "of": {"defect": "Li on Zn's site", "site": ["Zn", "2c", 0, 0.5, 0.25]}, "method": {"name": "r²SCAN supercell at one k-point, searched from several starting structures in PBEsol, corrected for its size, and set against HSE06's band edges", "program": "VASP 6.6.1, with our DFT code for the band edges and the permittivity, and pydefect 0.10.1 for the correction", "known_error": "Twenty-four acceptors' levels were 0.26 eV from measured ones on average, and mostly too deep, and localised holes were up to 0.8 eV too deep; formation energies were 0.5 eV off for Schottky and Frenkel pairs, nearly all in halides, and a like calculation of neutral oxygen vacancies was 0.8 eV off."}, "notes": ["The remaining notes are on the crystal's structure and ground state.", "The gap in r²SCAN is typically 20 to 30% too narrow, by our tests."], "caution": "Some of these results are doubtful; see the notes after them.", "structure": {"cell": {"a": 4.496, "c": 8.515}, "sites": [["Zn", "2a", 0, 0, 0], ["Zn", "2c", 0, 0.5, 0.25], ["Ge", "2b", 0, 0, 0.5], ["Si", "2d", 0, 0.5, 0.75], ["N", "8g", 0.2059, 0.2607, 0.6299]], "relaxed_in": "r²SCAN", "starting_structure": "a calculated one from the Open Quantum Materials Database"}, "values": {"host_band_gap_eV": 4.0, "stable_charges": [0, -1], "further_charges_may_be_stable": true, "transition_levels": [{"charges": "0/-1", "above_valence_band_eV": 0.73, "below_conduction_band_eV": 3.27, "kind": "hole localised at the defect"}], "formation_energy_with_fermi_level_at_valence_band_top_eV": {"0": 2.15, "-1": 2.88}, "formation_energy_with_fermi_level_in_mid_gap_eV": 0.88, "growth_for_these_energies": {"chemical_potentials_from_elements_at_0_K_eV": {"Li": -0.93, "Zn": 0.0}, "in_equilibrium_with": ["the phases into which the crystal would decompose, in its place", "elemental Ge", "elemental Zn", "solid ZnGeN₂ from the Materials Project", "solid LiZn₁₃ from the Materials Project"]}, "unpaired_electrons": {"0": 1, "-1": 0}, "capture_of_a_carrier": {"charge_before": 0, "captures": "electron", "zero_phonon_line_eV": 3.27, "relaxation_energy_eV": 0.67, "mean_phonon_energy_meV": 69, "huang_rhys_factor": 9.7, "classical_barrier_to_nonradiative_capture_eV": 2.51, "emission_peak_if_radiative_eV": 2.6, "emission_width_at_300_K_eV": 0.54}}, "ground_state": {"method": "r²SCAN", "program": "our DFT code", "energy_above_hull_meV_per_atom": 9, "magnetic_order": "none"}, "notes_on_the_results": {"notes": ["Charges from +1 to −1 were calculated, in a supercell of 80 atoms whose images lie 9.6 Å apart. There, at one mean-value k-point, away from Γ, VASP relaxed ten defect structures with PBEsol, and then, with r²SCAN, the best at each charge that the defect held. A relaxation stops, often at its first step in the second functional, once it is predicted to gain under 4 meV more in the first or 8 meV in the second, and that gain is counted. One that runs out of steps may have up to 50 meV left. The size correction (after Kumagai and Oba) uses a static permittivity of 9.5 to 9.8 by axis. Of two sites it is on the one that is lowest at a charge of −1, by 0.07 eV in PBEsol. Its other charges were started only there, and on another site its levels may differ.", "Aligned by the mean electrostatic potential, HSE06's valence-band top lies 0.70 eV below r²SCAN's, and its conduction-band bottom 0.25 eV above r²SCAN's, whose gap is 3.05 eV with the supercell's settings. Unless it is said below, a deep level stays put while those edges move, so its depth changes by that edge's shift.", "At the level (0/−1) the hole is localised on a single N (one with 1 Ge, 1 Li, 1 Si and 1 Zn neighbours). Its energy is taken from the orbital that it empties, in the distorted cell with that orbital filled, since r²SCAN would spread it out, and moves with the valence-band top from r²SCAN to HSE06. It isn't known whether the defect can turn positive, since no starting structure put a second hole into the first one's distortion.", "At a charge of −1, it has 4 N at 2.06 Å, where Zn had 4 N at 2.04 Å. At a charge of 0 the defect has the localised hole. 52% of its orbital is on one N, with 12% on another N nearby. The first N's bond to Si, of 1.72 Å, lengthens by 0.04 Å, its bond to Ge, of 1.84 Å, lengthens by 0.05 Å, its bond to Zn, of 2.00 Å, lengthens by 0.01 Å, and its bond to Li, of 2.05 Å, lengthens by 0.31 Å. The N moves 0.18 Å relative to those neighbours.", "By these energies the crystal can't form from N₂ at 1000 K and 1 bar (−1.03 eV for N), so, of the growths that its competing phases allow, the one that needs the least of that gas is taken, whether or not it is the best. These energies put the crystal 9 meV per atom above its competing phases of other formulas, which is within the functional's error, so it is taken as level with them, which narrows the chemical potentials' range or fixes them.", "At a charge of 0 the defect can capture an electron from the conduction-band bottom, which frees 3.27 eV. The atoms then move, by 1.3 amu^½ Å in mass-weighted distance, and give 0.67 eV to phonons, so the emission peaks at 2.60 eV. Of that relaxation, 0.17 eV is the correction for the cell's size, mostly for the ions' polarisation beyond it. The motion and its forces are only those within the cell. By the forces that set off that motion, the phonons' mean energy is 69 meV, and so the Huang–Rhys factor is 9.7. That makes the band 0.51 eV wide at half its height in the cold, and 0.54 eV at 300 K. The two states' parabolas cross 2.5 eV up, which is the classical barrier to capture without light. Any error in HSE06's gap passes into these energies. Stiff modes rule the phonons' mean energy, so the Huang–Rhys factor is a lower bound. In our tests in GaN, this method's emission peaks were 0.15 to 0.9 eV too low.", "With the Fermi level at the valence-band top, the formation energy is 4.41 eV at a charge of +1. By these runs that charge is never stable, and in a larger cell the defect may not keep it.", "With the Fermi level less than 1.12 eV below the conduction-band bottom its energy is below zero, so it would form until it had pushed the Fermi level back.", "Only the nearest neighbours are listed, so longer bonds may be left out. HSE06 often makes so wide a gap too narrow, by a few tenths of an eV or, in the widest, by over 2 eV, so levels may lie further from one edge or both than is given, and one just inside the true gap may be missed. The edges' error also passes into the formation energies of charged states, and of those with a shallow or localised carrier.", "Another form of this crystal is 4 meV per atom lower, so this one may be unstable to a distortion that this supercell can't hold."]}, "run_times": {"this_property": ["Our DFT code, r²SCAN single point (8 atoms, 5×5×5 k-mesh): 5 s on 4 vCPUs (AMD EPYC).", "Our DFT code, HSE06 single point with band energies (8 atoms, 75 k-points, bands at 3 k-points): 25 s on 16 vCPUs (AMD EPYC).", "Our DFT code, r²SCAN single point with band energies (8 atoms, 245 k-points, bands at 4 k-points): 7 s on 4 vCPUs (AMD EPYC).", "Our DFT code, r²SCAN DFPT Γ-point phonons, permittivity and Born charges with their ground state (8 atoms, 5×5×5 k-mesh, further k-points of its own for the field's response): 21 s on 16 vCPUs (Intel Xeon).", "pydefect, finite-size charge corrections, 12 runs: 2 to 4 s each on 4 vCPUs (AMD EPYC), summing to 32 s.", "Its runs, timed or not, include those on the perfect crystal, and any on an element, but not those behind its hull of competing phases."]}}